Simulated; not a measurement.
{"formula": "Zn2V3O8", "space_group": "R-3m", "property": "dielectric response", "method": {"name": "r²SCAN+U (U = 1 eV on V) finite displacements for the vibrations and the Born charges, by forces and Berry phases, and HSE06 perturbation theory for the electronic permittivity, at 0 K, in its magnetic order", "program": "dft", "known_error": "In our tests of this method on magnetic insulators in which HSE06 gave a value, most of them with a U, the electronic permittivity was typically 5% from the measured one (12 crystals, whose mean errors reached 10%), and the static one typically 7% (15, many measured at room temperature, whose mean errors reached 21%)."}, "notes": ["Perturbation theory here doesn't take r²SCAN with spin, so the electronic permittivity is HSE06's, on the same structure.", "The indices and the reflectance, at normal incidence, hold well below the gap and above the vibrations, and the polarisability is by Clausius and Mossotti's relation. A single permittivity is a mean over directions, and the single index and the reflectance follow from the mean electronic permittivity. The principal indices are listed lowest first, and the birefringence is their spread.", "Tensors have x along a and y in the plane of a and b, and a Born tensor is that of the atom at its site's listed position, with a row for each direction of the field. An element's sites are numbered in the structure's order.", "The listed frequencies are harmonic, at Γ and transverse, with each degenerate set given once, and a negative one is imaginary. Stability away from Γ wasn't calculated.", "The remaining notes are on the crystal's structure and ground state.", "r²SCAN+U can choose the wrong magnetic order, or give one to a crystal that really has none.", "A U can give moments to a compound with one d electron that really has none, as it does the metal SrVO₃, and VO₂, whose ions really pair."], "caution": "Some of these results are doubtful; see the notes after them.", "structure": {"cell": {"a": 5.85, "c": 14.28}, "sites": [["Zn", "6c", 0, 0, 0.3809], ["V", "9d", 0.5, 0, 0.5], ["O", "6c", 0, 0, 0.2434], ["O", "18h", 0.1561, 0.8439, 0.0989]], "relaxed_in": "r²SCAN+U (U = 1 eV on V)", "starting_structure": "a calculated one from the Alexandria database"}, "values": {"static_permittivity": null, "electronic_permittivity": 5.31, "ionic_permittivity": null, "refractive_index": 2.31, "principal_refractive_indices": [1.943, 2.466, 2.466], "birefringence": 0.523, "reflectance_below_the_gap": 0.156, "electronic_polarisability_Å3_per_formula_unit": 19.9, "static_permittivity_tensor": null, "electronic_permittivity_tensor": [[6.08, 0, 0], [0, 6.08, 0], [0, 0, 3.78]], "born_charges_e": [{"site": "Zn", "mean": 2.39, "tensor": [[2.22, 0, 0], [0, 2.22, 0], [0, 0, 2.72]]}, {"site": "V", "mean": 5.26, "tensor": [[6.35, 0, 0], [0, 7.0, -2.28], [0, -0.17, 2.45]]}, {"site": "O1", "mean": -2.33, "tensor": [[-2.52, 0, 0], [0, -2.52, 0], [0, 0, -1.94]]}, {"site": "O2", "mean": -2.65, "tensor": [[-2.73, -0.88, 0.52], [-0.88, -3.74, -0.3], [0.5, -0.29, -1.48]]}], "infrared_active_frequencies_cm-1": [-85, 191, 198, 223, 324, 382, 425, 456, 474, 618, 621, 680], "permittivity_that_each_adds": null, "other_optical_frequencies_cm-1": [-443, 112, 163, 195, 309, 398, 426, 459, 489, 564, 656, 719], "highest_polar_longitudinal_frequency_cm-1": 755}, "ground_state": {"method": "r²SCAN+U", "program": "dft", "energy_above_hull_meV_per_atom": 68, "magnetic_order": "antiferromagnetic"}, "notes_on_the_results": {"notes": ["The static permittivity is too unsure to count as a result. A vibration at Γ is imaginary, at 443i cm⁻¹, so in r²SCAN+U the crystal would distort, unless zero-point motion or heat holds it. The ions' response holds only at a minimum. Moving the atoms along the vibration at 443i cm⁻¹ would lower the space group to R-3. From the electrons and the real vibrations alone, the static permittivity would be 32.2 in the plane of a and b and 8.92 along c, with a mean of 24.4. That leaves out a polar vibration that came out imaginary or at zero, so a real crystal's value may be far higher for a field along that vibration's dipole.", "The lowest optical vibration's kinetic energy is 100% O, and the highest one's 100% O.", "By site, the lowest vibration's kinetic energy is 100% O2.", "Where the gap without exact exchange is narrow or closed, as it is here, HSE06's electronic permittivity can be far off.", "The structure's symmetry forbids piezoelectricity.", "For comparison, the crystal was relaxed again and calculated wholly in PBEsol, with a U of 2.4 eV on V. Its volume there is 0.5% smaller. Its gap on the k-mesh is then 1.15 eV. That gives a mean electronic permittivity of 7.10 and no firm static one, with the lowest vibration at 428i cm⁻¹. That relaxation, and any run in PBEsol with phonons or Berry phases, count in this record's times, but not in its values.", "The remaining notes are on the crystal's structure and ground state.", "Another structure of this formula, one from the Materials Project in space group P31c, lies 40 meV per atom below the crystal."]}, "run_times": {"this_property": ["r²SCAN+U finite-difference Γ-point phonons with their ground state (26 atoms, 108 k-points, spin-polarised): 6.1 min on 16 vCPUs (AMD EPYC).", "r²SCAN+U single point with Berry-phase polarisation, 11 runs (26 atoms, 7×7×7 k-mesh, spin-polarised): 19 s to 3.1 min each on 16 vCPUs (AMD EPYC), summing to 19 min.", "HSE06 single point (26 atoms, 32 k-points, spin-polarised): 3.0 min on 16 vCPUs (AMD EPYC).", "HSE06 DFPT permittivity and Born charges with their ground state (26 atoms, 32 k-points, further k-points of its own for the field's response, spin-polarised): 4.7 min on 32 vCPUs (AMD EPYC).", "PBEsol+U single point, 2 runs (26 atoms, 32 k-points, spin-polarised): 8 to 10 s each on 4 vCPUs (AMD EPYC).", "PBEsol+U single point (26 atoms, 196 k-points, spin-polarised): 11 s on 16 vCPUs (AMD EPYC).", "PBEsol+U search for the lowest filling of the orbitals (26 atoms, 16 k-points, spin-polarised, light settings): 40 s on 4 vCPUs (AMD EPYC).", "PBEsol+U relaxation (26 atoms, 32 k-points, spin-polarised, 5 steps): 11 s on 16 vCPUs (AMD EPYC).", "PBEsol+U single point with band energies, 3 runs (26 atoms, 196 k-points, spin-polarised): from 11 s (bands at 8 k-points) to 20 s (bands at 40 k-points) on 16 vCPUs (AMD EPYC), summing to 43 s.", "PBEsol+U DFPT Γ-point phonons, permittivity and Born charges with their ground state (26 atoms, 108 k-points, further k-points of its own for the field's response, spin-polarised): 2.9 min on 16 vCPUs (AMD EPYC).", "Together these used 11 vCPU-hours."]}}